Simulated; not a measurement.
{"formula": "Sc5Ru4Cu", "space_group": "P4/mmm", "property": "optical response and colour of a metal", "method": {"name": "r²SCAN", "program": "dft", "known_error": "In our tests on 21 metals, its reflectance near 633 nm missed the measured one by 4 percentage points in the median, but by 19 to 28 in copper, TiN and AuAl₂, and in an earlier test by 38 in VN."}, "notes": ["The spectrum is that of independent particles, without local fields or spin–orbit coupling. The free electrons' damping isn't calculated, but taken as 0.1 eV. The transitions between bands are smeared by 0.1 eV, and their lifetimes, which would smooth peaks and dips, are left out.", "A reflectance is a flat surface's at normal incidence, and the colour is that of its mirror reflection in daylight. They and ε are means over polarisations. The film is free-standing and has that mean ε, and the sunlight is AM1.5G. The sphere is far smaller than the wavelength, and a value for a range is a mean over photon energy. The dip is the lowest clear local minimum from 390 to 750 nm, and its place is only rough.", "The lowest plasmon is taken as the first energy at which ε₁ rises through zero with an ε₂ under 2, or under 5 if that zero is sharp. The strongest peak of energy loss can lie far higher. Over 8 eV ε₁ often grazes zero, so the plasmon can be many eV wide, and another zero could have counted. Its energy hasn't been tested against measurement."], "values": {"unscreened_plasma_energy_of_free_electrons_eV": 5.59, "least_unscreened_plasma_energy_over_polarisations_eV": 5.41, "polarisation_of_plasmon_and_onset": "none, as they are those of the mean ε", "lowest_plasmon_eV": 11.35, "interband_onset_eV": null, "reflectance_percent": {"450 nm": 42, "550 nm": 46, "633 nm": 39, "650 nm": 39}, "permittivity_at_633_nm": {"ε1": 4.8, "ε2": 11}, "dip_in_reflectance": {"wavelength_nm": 650, "reflectance_percent": 39}, "interband_ε2": {"0.5 eV": 51, "0.75 eV": 33, "1 eV": 22, "1.25 eV": 12, "1.5 eV": 8.4, "2 eV": 11, "3 eV": 13, "5 eV": 12}, "colour_CIELAB": {"L*": 72, "a*": -7, "b*": 2, "C*": 7}, "sunlight_absorbed_by_an_opaque_piece_percent": 42, "daylight_through_a_10_nm_film_percent": 30, "width_of_hyperbolic_range_eV": 0.0, "absorption_of_a_small_sphere_in_water_um2_per_um3": {"400 to 700 nm": 15, "700 to 1350 nm": 8.6}, "mean_interband_ε2_from_800_to_2500_nm": 23}, "structure": {"cell": {"a": 3.217, "c": 15.88}, "sites": [["Sc", "1a", 0, 0, 0], ["Sc", "2g", 0, 0, 0.1985], ["Sc", "2g", 0, 0, 0.3945], ["Ru", "2h", 0.5, 0.5, 0.1008], ["Ru", "2h", 0.5, 0.5, 0.304], ["Cu", "1d", 0.5, 0.5, 0.5]], "relaxed_in": "r²SCAN", "starting_structure": "a calculated one from the Alexandria database"}, "ground_state": {"method": "r²SCAN", "program": "dft", "energy_above_hull_meV_per_atom": 14, "magnetic_order": "none"}, "notes_on_the_results": {"notes": ["The free electrons' plasma energy is 5.59 eV (5.4 across c and 5.9 along c). The mean ε₁ first rises through zero at 1.76 eV, but with an ε₂ of 9.1 that is too damped to count as a plasmon. The lowest zero that is sharp, or has little loss, is the plasmon at 11.35 eV.", "Up to 8 eV, the mean ε₂ of the transitions between bands has local peaks of 17 at 2.3 eV and 19 at 4.2 eV. It is already over 1 at 0.3 eV, the lowest energy that is looked at, so no onset is given. A clear window, in which it stays under 1 just above the plasmon, is looked for only where the plasmon lies under 5 eV.", "Between 0.5 and 5 eV, a small sphere of it in water absorbs with its most prominent peak at 1.76 eV, where its cross-section for each volume is 17 μm² per μm³ and ε is −4.9 + 7.9i for the polarisation that absorbs most. By 5 eV that cross-section has risen further, to 44. The sphere's plasmon needs ε₁ near −3.5 and a small ε₂.", "From 1.67 eV to 1.96 eV, ε₁ is negative for one polarisation and positive for another, and that is the widest of several such stretches. But to count as hyperbolic it has to be larger in size than ε₂ in both, and no such range is 0.05 eV wide. Within that stretch it comes nearest at 1.82 eV, where ε is 4.0 + 9.9i across c and −3.2 + 7.7i along c."]}, "run_times": {"this_property": ["r²SCAN single point with independent-particle optics (10 atoms, 392 k-points, 165 bands, k·p interpolation between the k-points): 2.2 min on 4 vCPUs (AMD EPYC)."]}}